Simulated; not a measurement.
{"formula": "MgAg9Ga2", "space_group": "P4/mmm", "property": "electric field gradients and quadrupole couplings", "method": {"name": "r²SCAN", "program": "dft", "known_error": "In our tests on 74 crystals, 83 quadrupole couplings of various elements lay typically 10% from the measured ones, and within 25% four times in five, though small ones can be far off."}, "caution": "Some of these results are doubtful; see the notes after them.", "values": {"sites": null}, "structure": {"cell": {"a": 4.102, "c": 12.201}, "sites": [["Mg", "1a", 0, 0, 0], ["Ag", "1c", 0.5, 0.5, 0], ["Ag", "2e", 0, 0.5, 0.5], ["Ag", "2h", 0.5, 0.5, 0.3352], ["Ag", "4i", 0, 0.5, 0.1697], ["Ga", "2g", 0, 0, 0.335]], "relaxed_in": "r²SCAN", "starting_structure": "a calculated one from the Alexandria database"}, "ground_state": {"method": "r²SCAN", "program": "dft", "energy_above_hull_meV_per_atom": 25, "magnetic_order": "none"}, "notes_on_the_results": {"notes": ["The gradients are for atoms at rest. Vzz is the tensor's principal value of largest size, in 10²¹ V/m², and η its asymmetry. C_Q is the size of eQVzz/h, for ⁶⁹Ga, which has spin 3/2 and Q = +171 mb (Stone, IAEA, INDC(NDS)-0833, 2021). A site's number counts its element's sites in the structure's order. None is given as a value, since a gradient at Ga didn't settle.", "The gradient at Ga didn't settle, since its Vzz of about +0.05 changes by 0.05 on a coarser mesh of k-points.", "Vzz at other sites: Mg +0.31, Ag1 −3.50, Ag2 −3.41, Ag3 −2.82, Ag4 −3.69.", "At another element's site that isn't called unsure, a coarser mesh of k-points may change the gradient by up to a quarter, or by 0.04 × 10²¹ V/m² where it is small."]}, "run_times": {"this_property": ["r²SCAN single point with electric field gradients (12 atoms, 968 k-points): 12 s on 16 vCPUs (AMD EPYC).", "r²SCAN single point with electric field gradients (12 atoms, 432 k-points): 32 s on 4 vCPUs (Intel Xeon).", "Together these used 5.3 vCPU-minutes."]}}